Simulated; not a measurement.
{"formula": "La3AsO6", "space_group": "Cmc2_1", "property": "Raman spectrum", "method": {"name": "harmonic modes at Γ, from force constants, Born charges and Raman tensors by perturbation theory in r²SCAN, with Placzek's formula for a powder's areas at 532 nm and 300 K, off resonance", "program": "The DFT code, with our own scripts for the modes, their symmetries and their areas", "known_error": "In our tests on 40 insulators, half of 110 measured Raman lines were met within 1.4%, and nine in ten within 7%; none of those crystals had an imaginary mode at Γ."}, "notes": ["Strongest means of largest area. Widths aren't calculated, and a narrow line may stand taller.", "A mode whose frequency is imaginary or zero has no Raman strength.", "Only a few kinds of bond are examined in naming a mode's motion, so it may also stretch others.", "A negative frequency is an imaginary one.", "Stability away from Γ wasn't calculated.", "The remaining notes are on the crystal's structure and ground state.", "The gap in r²SCAN is typically 20 to 30% too narrow, by our tests."], "caution": "Some of these results are doubtful; see the notes after them.", "structure": {"cell": {"a": 9.345, "b": 11.714, "c": 6.206}, "sites": [["La", "4a", 0, 0.0998, 0], ["La", "8b", 0.197, 0.3913, 0.0396], ["As", "4a", 0, 0.3267, 0.5965], ["O", "4a", 0, 0.2814, 0.1247], ["O", "4a", 0, 0.4549, 0.7615], ["O", "8b", 0.1455, 0.2498, 0.7169], ["O", "8b", 0.1626, 0.0107, 0.2707]], "relaxed_in": "r²SCAN", "starting_structure": "a calculated one from the Alexandria database"}, "values": {"lines_allowed_by_symmetry": 57, "strongest_line_cm-1": null, "strongest_line_percent_of_area": null, "strongest_line_efficiency_1e-9_per_cm_per_sr": null, "total_efficiency_1e-9_per_cm_per_sr": null, "lines": [{"frequency_cm-1": -43, "symmetry": "A2", "area_percent_of_strongest": null, "kinetic_energy_and_motion": "As 48%, La 26%, O 26%"}, {"frequency_cm-1": 65, "symmetry": "B1", "area_percent_of_strongest": null, "kinetic_energy_and_motion": "La 54%, As 30%, O 16%"}, {"frequency_cm-1": 80, "symmetry": "A2", "area_percent_of_strongest": null, "kinetic_energy_and_motion": "La 94%"}, {"frequency_cm-1": 82, "symmetry": "B1", "area_percent_of_strongest": null, "kinetic_energy_and_motion": "La 86%"}, {"frequency_cm-1": 88, "symmetry": "A1", "area_percent_of_strongest": null, "kinetic_energy_and_motion": "La 55%, As 30%"}, {"frequency_cm-1": 93, "symmetry": "B2", "area_percent_of_strongest": null, "kinetic_energy_and_motion": "La 77%"}, {"frequency_cm-1": 99, "symmetry": "A1", "area_percent_of_strongest": null, "kinetic_energy_and_motion": "La 78%"}, {"frequency_cm-1": 103, "symmetry": "A2", "area_percent_of_strongest": null, "kinetic_energy_and_motion": "La 78%"}, {"frequency_cm-1": 105, "symmetry": "B2", "area_percent_of_strongest": null, "kinetic_energy_and_motion": "La 53%, As 28%, O 19%"}, {"frequency_cm-1": 115, "symmetry": "A1", "area_percent_of_strongest": null, "kinetic_energy_and_motion": "La 77%, As 15%"}, {"frequency_cm-1": 121, "symmetry": "B1", "area_percent_of_strongest": null, "kinetic_energy_and_motion": "La 61%, As 20%, O 19%"}, {"frequency_cm-1": 121, "symmetry": "A1", "area_percent_of_strongest": null, "kinetic_energy_and_motion": "La 50%, As 27%, O 23%"}, {"frequency_cm-1": 126, "symmetry": "B2", "area_percent_of_strongest": null, "kinetic_energy_and_motion": "La 67%, As 21%"}, {"frequency_cm-1": 137, "symmetry": "A2", "area_percent_of_strongest": null, "kinetic_energy_and_motion": "La 87%"}, {"frequency_cm-1": 142, "symmetry": "B1", "area_percent_of_strongest": null, "kinetic_energy_and_motion": "O 64%, La 36%"}, {"frequency_cm-1": 144, "symmetry": "A2", "area_percent_of_strongest": null, "kinetic_energy_and_motion": "La 92%"}, {"frequency_cm-1": 150, "symmetry": "B2", "area_percent_of_strongest": null, "kinetic_energy_and_motion": "La 46%, As 36%, O 18%"}, {"frequency_cm-1": 165, "symmetry": "A1", "area_percent_of_strongest": null, "kinetic_energy_and_motion": "La 53%, As 25%, O 22%"}, {"frequency_cm-1": 176, "symmetry": "A2", "area_percent_of_strongest": null, "kinetic_energy_and_motion": "O 96%; turns AsO₃ groups"}, {"frequency_cm-1": 192, "symmetry": "B2", "area_percent_of_strongest": null, "kinetic_energy_and_motion": "La 82%"}, {"frequency_cm-1": 208, "symmetry": "B2", "area_percent_of_strongest": null, "kinetic_energy_and_motion": "La 61%, As 22%, O 17%"}, {"frequency_cm-1": 210, "symmetry": "A1", "area_percent_of_strongest": null, "kinetic_energy_and_motion": "La 54%, O 43%"}, {"frequency_cm-1": 212, "symmetry": "B1", "area_percent_of_strongest": null, "kinetic_energy_and_motion": "O 52%, La 47%"}, {"frequency_cm-1": 223, "symmetry": "B1", "area_percent_of_strongest": null, "kinetic_energy_and_motion": "O 74%, La 25%; stretches La–O"}, {"frequency_cm-1": 226, "symmetry": "A1", "area_percent_of_strongest": null, "kinetic_energy_and_motion": "O 77%; stretches La–O"}, {"frequency_cm-1": 229, "symmetry": "A2", "area_percent_of_strongest": null, "kinetic_energy_and_motion": "O 90%; stretches La–O"}, {"frequency_cm-1": 238, "symmetry": "B2", "area_percent_of_strongest": null, "kinetic_energy_and_motion": "O 82%, La 16%; turns AsO₃ groups"}, {"frequency_cm-1": 254, "symmetry": "A1", "area_percent_of_strongest": null, "kinetic_energy_and_motion": "O 88%; stretches La–O"}, {"frequency_cm-1": 258, "symmetry": "B1", "area_percent_of_strongest": null, "kinetic_energy_and_motion": "O 96%; stretches La–O"}, {"frequency_cm-1": 279, "symmetry": "A2", "area_percent_of_strongest": null, "kinetic_energy_and_motion": "O 94%; stretches La–O"}, {"frequency_cm-1": 284, "symmetry": "B2", "area_percent_of_strongest": null, "kinetic_energy_and_motion": "O 83%"}, {"frequency_cm-1": 291, "symmetry": "A1", "area_percent_of_strongest": null, "kinetic_energy_and_motion": "O 72%, La 22%"}, {"frequency_cm-1": 295, "symmetry": "B1", "area_percent_of_strongest": null, "kinetic_energy_and_motion": "O 95%; stretches La–O"}, {"frequency_cm-1": 302, "symmetry": "A2", "area_percent_of_strongest": null, "kinetic_energy_and_motion": "O 95%; stretches La–O"}, {"frequency_cm-1": 307, "symmetry": "A1", "area_percent_of_strongest": null, "kinetic_energy_and_motion": "O 87%; stretches La–O"}, {"frequency_cm-1": 311, "symmetry": "A2", "area_percent_of_strongest": null, "kinetic_energy_and_motion": "O 97%; stretches La–O"}, {"frequency_cm-1": 312, "symmetry": "B1", "area_percent_of_strongest": null, "kinetic_energy_and_motion": "O 91%; stretches La–O"}, {"frequency_cm-1": 313, "symmetry": "B2", "area_percent_of_strongest": null, "kinetic_energy_and_motion": "O 88%"}, {"frequency_cm-1": 337, "symmetry": "B2", "area_percent_of_strongest": null, "kinetic_energy_and_motion": "O 98%; stretches La–O"}, {"frequency_cm-1": 342, "symmetry": "A1", "area_percent_of_strongest": null, "kinetic_energy_and_motion": "O 93%; stretches La–O"}, {"frequency_cm-1": 347, "symmetry": "B1", "area_percent_of_strongest": null, "kinetic_energy_and_motion": "O 95%; stretches La–O"}, {"frequency_cm-1": 350, "symmetry": "B2", "area_percent_of_strongest": null, "kinetic_energy_and_motion": "O 91%; stretches La–O"}, {"frequency_cm-1": 352, "symmetry": "A1", "area_percent_of_strongest": null, "kinetic_energy_and_motion": "O 95%; stretches La–O"}, {"frequency_cm-1": 377, "symmetry": "A2", "area_percent_of_strongest": null, "kinetic_energy_and_motion": "O 92%; bends AsO₃ groups"}, {"frequency_cm-1": 410, "symmetry": "B2", "area_percent_of_strongest": null, "kinetic_energy_and_motion": "O 89%; stretches La–O"}, {"frequency_cm-1": 439, "symmetry": "A1", "area_percent_of_strongest": null, "kinetic_energy_and_motion": "O 85%; bends AsO₃ groups"}, {"frequency_cm-1": 452, "symmetry": "A2", "area_percent_of_strongest": null, "kinetic_energy_and_motion": "O 96%; stretches La–O"}, {"frequency_cm-1": 477, "symmetry": "B1", "area_percent_of_strongest": null, "kinetic_energy_and_motion": "O 91%; stretches La–O"}, {"frequency_cm-1": 485, "symmetry": "B2", "area_percent_of_strongest": null, "kinetic_energy_and_motion": "O 99%; stretches La–O"}, {"frequency_cm-1": 503, "symmetry": "A1", "area_percent_of_strongest": null, "kinetic_energy_and_motion": "O 95%; stretches La–O"}, {"frequency_cm-1": 505, "symmetry": "B2", "area_percent_of_strongest": null, "kinetic_energy_and_motion": "O 92%; stretches La–O"}, {"frequency_cm-1": 551, "symmetry": "B2", "area_percent_of_strongest": null, "kinetic_energy_and_motion": "O 84%, As 16%; stretches As–O antisymmetrically"}, {"frequency_cm-1": 562, "symmetry": "A1", "area_percent_of_strongest": null, "kinetic_energy_and_motion": "O 84%; stretches As–O antisymmetrically"}, {"frequency_cm-1": 567, "symmetry": "B1", "area_percent_of_strongest": null, "kinetic_energy_and_motion": "O 85%; stretches As–O antisymmetrically"}, {"frequency_cm-1": 611, "symmetry": "A2", "area_percent_of_strongest": null, "kinetic_energy_and_motion": "O 85%; stretches As–O antisymmetrically"}, {"frequency_cm-1": 668, "symmetry": "A1", "area_percent_of_strongest": null, "kinetic_energy_and_motion": "O 89%; stretches As–O symmetrically"}, {"frequency_cm-1": 684, "symmetry": "B2", "area_percent_of_strongest": null, "kinetic_energy_and_motion": "O 90%; stretches As–O symmetrically"}], "optical_modes_by_where_symmetry_allows_them": {"Raman": "13A2", "Raman and infrared": "16A1 + 12B1 + 16B2"}, "mean_electronic_permittivity": 4.03}, "ground_state": {"method": "r²SCAN", "program": "dft", "energy_above_hull_meV_per_atom": 43, "magnetic_order": "none"}, "notes_on_the_results": {"notes": ["By the unsettled areas, the line of largest area above 50 cm⁻¹, at 452 cm⁻¹ and of symmetry A2, has an efficiency of 82.1 × 10⁻⁹ per cm and steradian, and 12% of the area of all the transverse lines above 50 cm⁻¹. Together, they have 698 × 10⁻⁹ per cm and steradian.", "No strongest line or area counts as a value, since the structure is unstable as calculated.", "In the vibration at 452 cm⁻¹, with the largest move of an atom taken as 0.1 Å, the first-order changes of length include −0.06 to +0.06 Å for As–O (1.79 to 1.82 Å long, and changing most at 1.79) and −0.08 to +0.08 Å for La–O (2.26 to 2.64 Å long, and changing most at 2.31).", "For the three strongest lines by the unsettled areas, the sites with at least 15% of the kinetic energy are: O4 (53%), O1 (27%) and O3 (15%) in the A2 line at 452 cm⁻¹; O1 (43%), O4 (25%) and La2 (15%) in the A1 line at 291 cm⁻¹; O4 (87%) in the B1 line at 258 cm⁻¹. An element's sites are numbered in the structure's order.", "An imaginary frequency means that in r²SCAN the crystal would distort along that vibration. Moving the atoms along the vibration at 43i cm⁻¹ would lower the space group to P2_1.", "Polar modes are given at their transverse frequencies, with only the Raman area that is scattered within about 15 cm⁻¹ of those. Their longitudinal and oblique waves scatter at other frequencies, up to 698 cm⁻¹, and are left out of the lines, the total and the shares."]}, "run_times": {"this_property": ["r²SCAN DFPT Γ-point phonons, permittivity and Born charges with their ground state (20 atoms, 32 k-points, further k-points of its own for the field's response): 92 s on 16 vCPUs (Intel Xeon).", "r²SCAN DFPT Raman tensors and χ⁽²⁾ with their ground state (20 atoms, 3×3×3 k-mesh, further k-points of its own for the field's response): 2.0 min on 16 vCPUs (Intel Xeon).", "Together these used 57 vCPU-minutes."]}}